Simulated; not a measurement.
{"formula": "SrAg3F12", "space_group": "R-3c", "property": "Bader charges", "method": {"name": "r²SCAN, with Bader's analysis of the density", "program": "our DFT code", "known_error": "In our tests on over 100 crystals, our DFT code's and VASP's mean charges of an element differed by 0.01 e in the median, and by about 0.3 e at most, in perchlorates, where our DFT code's match a calculation with all the electrons."}, "notes": ["A Bader charge is not an oxidation state: in a salt it's usually smaller, and in an alloy it also counts how the atoms share the space.", "Our own script averages the atoms' charges, and gives any maximum of the density on a bond between two like atoms of a non-metal or metalloid to those atoms.", "Electrons between the atoms, as in an electride, count as an atom's unless the density has a maximum there.", "The remaining notes are on the crystal's structure and ground state.", "Without a U, r²SCAN can turn an insulating oxide or halide with moments into a metal.", "r²SCAN can give a metal moments that are too large, or that the real one lacks, and can choose the wrong order."], "caution": "The crystal's structure or ground state is in some doubt; see the notes after the results.", "values": {"mean_charges_e": {"Ag": 1.58, "Sr": 1.77, "F": -0.54}, "mean_basin_volumes_Å3": {"Ag": 14.2, "Sr": 16.4, "F": 13.2}}, "structure": {"cell": {"a": 10.175, "c": 14.577}, "sites": [["Ag", "18e", 0.3598, 0, 0.25], ["Sr", "6a", 0, 0, 0.25], ["F", "36f", 0.0379, 0.5179, 0.4181], ["F", "36f", 0.0807, 0.1794, 0.5906]], "relaxed_in": "r²SCAN", "starting_structure": "a calculated one from the Alexandria database"}, "ground_state": {"method": "r²SCAN", "program": "our DFT code", "energy_above_hull_meV_per_atom": 58, "magnetic_order": "ferromagnetic", "kind_of_order_is_decided_in_this_method": false}, "notes_on_the_results": {"notes": ["The remaining notes are on the crystal's structure and ground state.", "The crystal's relaxation began in space group R3c with 32 atoms in the primitive cell, and ended within 0.03 Å of the higher symmetry of space group R-3c.", "The magnetic order is undecided, since a rougher run with opposed spins, which are slight within the atomic spheres, ended near or below parallel spins and wasn't followed up.", "The ground state's Fermi level lies less than 0.1 eV below a gap of about 2.0 eV, with 2 holes between them for every 32 atoms."]}, "run_times": {"this_property": ["Our DFT code, r²SCAN single point with Bader charges (32 atoms, 200 k-points, spin-polarised): 2.0 min on 16 vCPUs (AMD EPYC)."]}}